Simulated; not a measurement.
{"formula": "Sc5Mg2Pd2In", "space_group": "P4/mbm", "property": "optical response and colour of a metal", "method": {"name": "r²SCAN", "program": "dft", "known_error": "In our tests on 21 metals, its reflectance near 633 nm missed the measured one by 4 percentage points in the median, but by 19 to 28 in copper, TiN and AuAl₂, and in an earlier test by 38 in VN."}, "notes": ["The spectrum is that of independent particles, without local fields or spin–orbit coupling. The free electrons' damping isn't calculated, but taken as 0.1 eV. The transitions between bands are smeared by 0.1 eV, and their lifetimes, which would smooth peaks and dips, are left out.", "A reflectance is a flat surface's at normal incidence, and the colour is that of its mirror reflection in daylight. They and ε are means over polarisations. The film is free-standing and has that mean ε, and the sunlight is AM1.5G. The sphere is far smaller than the wavelength, and a value for a range is a mean over photon energy.", "The lowest plasmon is taken as the first energy at which ε₁ rises through zero with an ε₂ under 2, or under 5 if that zero is sharp. The strongest peak of energy loss can lie far higher. Over 8 eV ε₁ often grazes zero, so the plasmon can be many eV wide, and another zero could have counted. Its energy hasn't been tested against measurement."], "structure": {"cell": {"a": 11.391, "c": 3.454}, "sites": [["Sc", "2c", 0, 0.5, 0.5], ["Sc", "8j", 0.0685, 0.2053, 0.5], ["Mg", "4g", 0.1741, 0.6741, 0], ["Pd", "4g", 0.3725, 0.8725, 0], ["In", "2a", 0, 0, 0]], "relaxed_in": "r²SCAN", "starting_structure": "a calculated one from the Alexandria database"}, "values": {"unscreened_plasma_energy_of_free_electrons_eV": 2.69, "least_unscreened_plasma_energy_over_polarisations_eV": 1.98, "polarisation_of_plasmon_and_onset": "along c", "lowest_plasmon_eV": 11.9, "interband_onset_eV": null, "reflectance_percent": {"450 nm": 49, "550 nm": 53, "633 nm": 51, "650 nm": 52}, "permittivity_at_633_nm": {"ε1": -1.3, "ε2": 15}, "interband_ε2": {"0.5 eV": 79, "0.75 eV": 43, "1 eV": 33, "1.25 eV": 19, "1.5 eV": 17, "2 eV": 15, "3 eV": 8.6, "5 eV": 11}, "plasmonic_quality_−ε1/ε2_at_633_nm": 0.09, "colour_CIELAB": {"L*": 78, "a*": -3, "b*": 3, "C*": 5}, "sunlight_absorbed_by_an_opaque_piece_percent": 43, "daylight_through_a_10_nm_film_percent": 29, "width_of_hyperbolic_range_eV": 0.0, "absorption_of_a_small_sphere_in_water_um2_per_um3": {"400 to 700 nm": 23, "700 to 1350 nm": 7.1}, "mean_interband_ε2_from_800_to_2500_nm": 34}, "ground_state": {"method": "r²SCAN", "program": "dft", "energy_above_hull_meV_per_atom": 62, "magnetic_order": "none"}, "notes_on_the_results": {"notes": ["The free electrons' plasma energy is 2.69 eV (2.0 across c and 3.7 along c). The plasmon is given for light polarised along c, where the crystal conducts best. That polarisation's ε₁ first rises through zero at 1.84 eV, but with an ε₂ of 12 that is too damped to count as a plasmon. The lowest zero that is sharp, or has little loss, is the plasmon at 11.90 eV.", "Up to 8 eV, the mean ε₂ of the transitions between bands has a local peak of 11 at 4.8 eV. For light polarised along c, the ε₂ of the transitions between bands is already over 1 at 0.3 eV, the lowest energy that is looked at, so no onset is given. A clear window, in which it stays under 1 just above the plasmon, is looked for only where the plasmon lies under 5 eV.", "At 633 nm, by axis, ε is −2.8 + 16i across c and 1.7 + 15i along c. Depending on the polarisation, it reflects 54% across c and 47% along c, a contrast of 7 points.", "The absorption of a small sphere of it in water has no strong, clear peak between 0.5 and 5 eV, but rises to 50 μm² per μm³ by 5 eV. The sphere's plasmon needs ε₁ near −3.5 and a small ε₂.", "From 3.34 eV to 3.95 eV, ε₁ is negative for one polarisation and positive for another, and that is the widest of several such stretches. But to count as hyperbolic it has to be larger in size than ε₂ in both, and no such range is 0.05 eV wide. Within that stretch it comes nearest at 3.68 eV, where ε is 0.89 + 6.6i across c and −0.98 + 7.2i along c."]}, "run_times": {"this_property": ["r²SCAN single point with independent-particle optics (20 atoms, 144 k-points, 72-point k-mesh for the optics, 323 bands, k·p interpolation between the k-points): 7.9 min on 4 vCPUs (Intel Xeon)."]}}